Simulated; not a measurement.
{"formula": "B4TeO8", "space_group": "C2/c", "property": "electric field gradients and quadrupole couplings", "method": {"name": "r²SCAN", "program": "dft", "known_error": "In our tests on 74 crystals, 83 quadrupole couplings of various elements lay typically 10% from the measured ones, and within 25% four times in five, though small ones can be far off."}, "notes": ["The gradients are for atoms at rest. Vzz is the tensor's principal value of largest size. A coupling is the size of eQVzz/h, for the isotope's tabulated quadrupole moment Q (Stone, IAEA, INDC(NDS)-0833, 2021). A site's number counts its element's sites in the structure's order.", "Spin–orbit coupling is left out, which can move the gradients at and beside Te. In our tests it moved some heavy elements' by next to nothing, and Bi's in Bi₂Se₃ by over half.", "The remaining notes are on the crystal's structure and ground state.", "The gap in r²SCAN is typically 20 to 30% too narrow, by our tests."], "caution": "Some of these results are doubtful; see the notes after them.", "structure": {"cell": {"a": 15.735, "b": 4.236, "c": 7.444, "beta": 114.77}, "sites": [["B", "8f", 0.1409, 0.1788, 0.492], ["B", "8f", 0.1958, 0.3037, 0.1996], ["Te", "4e", 0, 0.5466, 0.25], ["O", "8f", 0.0487, 0.2698, 0.4795], ["O", "8f", 0.1315, 0.3076, 0.2986], ["O", "8f", 0.1583, 0.1475, 0.0151], ["O", "8f", 0.2158, 0.3544, 0.6646]], "relaxed_in": "r²SCAN", "starting_structure": "a guess, made by putting other elements into another crystal's structure, and relaxing or resizing it with learned potentials"}, "values": {"sites": {"B1": {"Vzz_1e21_V_per_m2": -0.8, "asymmetry": 0.77, "Vzz_axis": "at 15° to its shortest bond (to O)", "isotope": "11B", "quadrupole_coupling_size_MHz": 0.784, "highest_NQR_line_MHz": 0.429}, "B2": {"Vzz_1e21_V_per_m2": -0.79, "asymmetry": 0.46, "Vzz_axis": "towards a neighbouring O", "isotope": "11B", "quadrupole_coupling_size_MHz": 0.779, "highest_NQR_line_MHz": 0.403}, "Te": {"Vzz_1e21_V_per_m2": -45.6, "asymmetry": 0.89}, "O1": {"Vzz_1e21_V_per_m2": 9.78, "asymmetry": 0.9, "isotope": "17O", "quadrupole_coupling_size_MHz": 6.05, "highest_NQR_line_MHz": 1.63}, "O2": {"Vzz_1e21_V_per_m2": -12.2, "asymmetry": 0.28, "isotope": "17O", "quadrupole_coupling_size_MHz": 7.56, "highest_NQR_line_MHz": 2.23}, "O3": {"Vzz_1e21_V_per_m2": 10.1, "asymmetry": 0.67, "isotope": "17O", "quadrupole_coupling_size_MHz": 6.22, "highest_NQR_line_MHz": 1.74}, "O4": {"Vzz_1e21_V_per_m2": -13.3, "asymmetry": 0.07, "isotope": "17O", "quadrupole_coupling_size_MHz": 8.23, "highest_NQR_line_MHz": 2.47}}}, "ground_state": {"method": "r²SCAN", "program": "dft", "energy_above_hull_meV_per_atom": 11, "magnetic_order": "none"}, "notes_on_the_results": {"notes": ["By Löwdin's projections, B1's p orbital along the axis of Vzz holds 0.61 electrons, and the two across it 0.58 each on average; B2's p orbital along the axis of Vzz holds 0.59 electrons, and the two across it 0.57 each on average. These counts move charge from anions to cations, so they compare only between sites with like neighbours, and to about 0.03 electron. In our tests an imbalance of under 0.2 electron followed the gradient poorly.", "Where the asymmetry is near 1, Vzz's sign and axis say little."]}, "run_times": {"this_property": ["r²SCAN single point with electric field gradients (26 atoms, 200 k-points): 5 s on 16 vCPUs (AMD EPYC).", "r²SCAN single point (26 atoms, 200 k-points): 11 s on 16 vCPUs (AMD EPYC).", "Together these used 4.3 vCPU-minutes."]}}